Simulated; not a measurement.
{"material": "amorphous Sc₂O₃ on GaAs", "family": "amorphous insulators on silicon, germanium and other cubic channels", "design": {"channel": "GaAs", "host": "Sc", "guest": "Sc", "share": 0.3, "nitrogen": 0}, "what": "one periodic stack of amorphous Sc₂O₃ and GaAs(001), with two interfaces", "formula": "Ga48Sc54As40O93", "method": "A stack is periodic, with two abrupt interfaces on GaAs(001), and has no native oxide, interlayer, hydrogen or fixed charge. Both of the channel's faces end in Ga. The insulator has just enough extra anions to take the electrons of the faces' cut bonds. The insulator was melted and quenched between the faces by the learned potential PET-MAD, with every mass set to 25 u, under restraints that keep the channel whole, its back bonds free of anions, the anions apart and the film unpolarised. Then r²SCAN relaxed it for up to about eight steps at one k-point, with the channel's inner planes held, and lined up the two sides by the potentials at their atoms. The insulator's edges are medians over 6 cells of the glass alone, which PET-MAD quenched and r²SCAN relaxed. They are from PBE0 with 1/ε∞ of exact exchange, in one snapshot of PET-MAD's zero-point and 300 K vibrations. The channel's edges are HSE06's at r²SCAN's lattice, with the valence edge raised as spin–orbit coupling raises r²SCAN's. The code is our DFT code, but for the channel's lattice and spin–orbit shift and the glass's ε∞, which are VASP's.", "check_against_measurements": {"summary": "This method failed its check, against internal photoemission from one group on 12 channels and photoemission from seven groups on silicon. Between channels, a change in the insulator's conduction edge over the channel's valence edge was 0.68 eV off (root mean square), where 0.5 was allowed and predicting no change gives 0.70. A change of insulator was 0.69 eV off for electrons, against 0.64, and 0.87 for holes, against 0.92. Without silica, both were about twice as far off as predicting no change. Against internal photoemission, the conduction edges of insulators other than silica lay 0.5 eV too low on silicon, on average, and 0.5 eV too high on germanium. Barriers for holes were 0.7 eV too high on average, and Al₂O₃'s and HfO₂'s on silicon 0.9 to 2.3 eV too high. Nine of the alloy channels weren't compared, SiGe among them. The channel's gap, which the barrier for electrons subtracts, is unchecked, as are the density, the permittivity and the bonds.", "properties": {}}, "caveats": ["The potential feels no long-range field, and it sets where the ions near the interface end up, and so the interface's dipole. Melting eight pairs again in r²SCAN moved their mean barriers by up to 0.7 eV, and the standard errors leave that out.", "A stack has a gap if r²SCAN gives it over 0.3 eV at its one k-point. The others are averaged in, and the mean is unsound if they are the majority.", "By our own rule, a cell is partly crystallised if its cations' strongest Bragg peak is over half a perfect crystal's. Glassy ones have 0.15 to 0.4 of it, and some lie between.", "The hybrid's gaps of these glasses can miss those of real films by about 2 eV either way. Silica's is 9.9 eV against a measured 8.9 (Afanas'ev and Stesmans, 2000)."], "this_stack": {"electron_barrier_ev": 1.875, "hole_barrier_ev": 2.671, "r2scan_gap_at_one_k_point_ev": 1.698}, "mean_of_all_stacks": {"electron_barrier_ev": 1.903, "hole_barrier_ev": 2.642, "percent_with_a_gap": 100.0}, "partly_crystallised": false, "strongest_bragg_peak_of_the_cations": 0.23, "mean_atom_of_the_channel_faces": {"bonds_to_insulator_anions": 1.938, "bonds_to_insulator_cations": 0.125, "bonds_along_the_face": 0.0, "share_with_under_four_bonds": 0.062}, "largest_force_left_ev_angstrom": 0.07, "quench_ps": 13.8, "structure_from_learned_potential": {"lattice_angstrom": [[11.336, 0.0, 0.0], [0.0, 11.336, 0.0], [0.0, 0.0, 32.196]], "sites_fractional": [["Ga", 0.0148, 0.0417, 0.4395], ["Ga", 0.2375, 0.2329, 0.4399], ["Ga", 0.9659, 0.4836, 0.452], ["Ga", 0.2399, 0.785, 0.4461], ["Ga", 0.486, 0.9719, 0.4351], ["Ga", 0.7649, 0.2671, 0.4534], ["Ga", 0.5071, 0.5175, 0.439], ["Ga", 0.7203, 0.7315, 0.4454], ["As", 0.1159, 0.3785, 0.403], ["As", 0.3769, 0.1231, 0.3961], ["As", 0.1159, 0.8874, 0.3966], ["As", 0.3579, 0.6319, 0.4011], ["As", 0.6274, 0.3727, 0.4016], ["As", 0.8684, 0.1426, 0.3986], ["As", 0.628, 0.8662, 0.3939], ["As", 0.8696, 0.6231, 0.4026], ["Ga", 0.0007, 0.2556, 0.3533], ["Ga", 0.2501, 0.9999, 0.3517], ["Ga", 0.9963, 0.7481, 0.3547], ["Ga", 0.2455, 0.5001, 0.3552], ["Ga", 0.5039, 0.252, 0.3538], ["Ga", 0.7519, 0.0027, 0.3532], ["Ga", 0.4926, 0.7443, 0.3528], ["Ga", 0.7495, 0.4984, 0.3548], ["As", 0.125, 0.125, 0.3081], ["As", 0.375, 0.375, 0.3081], ["As", 0.125, 0.625, 0.3081], ["As", 0.375, 0.875, 0.3081], ["As", 0.625, 0.125, 0.3081], ["As", 0.875, 0.375, 0.3081], ["As", 0.625, 0.625, 0.3081], ["As", 0.875, 0.875, 0.3081], ["Ga", 0.0, 0.0, 0.2641], ["Ga", 0.25, 0.25, 0.2641], ["Ga", 0.0, 0.5, 0.2641], ["Ga", 0.25, 0.75, 0.2641], ["Ga", 0.5, 0.0, 0.2641], ["Ga", 0.75, 0.25, 0.2641], ["Ga", 0.5, 0.5, 0.2641], ["Ga", 0.75, 0.75, 0.2641], ["As", 0.125, 0.375, 0.2201], ["As", 0.375, 0.125, 0.2201], ["As", 0.125, 0.875, 0.2201], ["As", 0.375, 0.625, 0.2201], ["As", 0.625, 0.375, 0.2201], ["As", 0.875, 0.125, 0.2201], ["As", 0.625, 0.875, 0.2201], ["As", 0.875, 0.625, 0.2201], ["Ga", 0.0, 0.25, 0.1761], ["Ga", 0.25, 0.0, 0.1761], ["Ga", 0.0, 0.75, 0.1761], ["Ga", 0.25, 0.5, 0.1761], ["Ga", 0.5, 0.25, 0.1761], ["Ga", 0.75, 0.0, 0.1761], ["Ga", 0.5, 0.75, 0.1761], ["Ga", 0.75, 0.5, 0.1761], ["As", 0.125, 0.125, 0.132], ["As", 0.375, 0.375, 0.132], ["As", 0.125, 0.625, 0.132], ["As", 0.375, 0.875, 0.132], ["As", 0.625, 0.125, 0.132], ["As", 0.875, 0.375, 0.132], ["As", 0.625, 0.625, 0.132], ["As", 0.875, 0.875, 0.132], ["Ga", 0.9951, 0.0015, 0.0883], ["Ga", 0.2538, 0.254, 0.0866], ["Ga", 0.004, 0.4984, 0.087], ["Ga", 0.2547, 0.7489, 0.0874], ["Ga", 0.5002, 0.0009, 0.0878], ["Ga", 0.7567, 0.2442, 0.0868], ["Ga", 0.5083, 0.4959, 0.0861], ["Ga", 0.7544, 0.7475, 0.0858], ["As", 0.1352, 0.3836, 0.0415], ["As", 0.3844, 0.1327, 0.0426], ["As", 0.1193, 0.8748, 0.0468], ["As", 0.3844, 0.6237, 0.0411], ["As", 0.6443, 0.3708, 0.0403], ["As", 0.8855, 0.1254, 0.0388], ["As", 0.6358, 0.8871, 0.0425], ["As", 0.8864, 0.6192, 0.0381], ["Ga", 0.0303, 0.2447, 0.996], ["Ga", 0.2285, 0.02, 0.0086], ["Ga", 0.0329, 0.7323, 0.997], ["Ga", 0.2415, 0.5247, 0.9942], ["Ga", 0.5321, 0.2362, 0.9962], ["Ga", 0.7451, 0.0215, 0.9924], ["Ga", 0.5187, 0.7512, 0.0029], ["Ga", 0.8136, 0.4471, 0.9968], ["O", 0.9712, 0.6939, 0.8452], ["Sc", 0.6861, 0.9359, 0.7142], ["O", 0.1363, 0.298, 0.6524], ["Sc", 0.3884, 0.3738, 0.5372], ["O", 0.3594, 0.0216, 0.5488], ["O", 0.7789, 0.9705, 0.6555], ["O", 0.0443, 0.0799, 0.8021], ["O", 0.7136, 0.0088, 0.5598], ["O", 0.5626, 0.7444, 0.949], ["O", 0.4913, 0.3027, 0.9459], ["Sc", 0.8771, 0.3028, 0.6332], ["O", 0.7706, 0.3162, 0.5839], ["Sc", 0.6588, 0.6073, 0.9141], ["O", 0.1982, 0.7747, 0.58], ["O", 0.1712, 0.665, 0.9771], ["O", 0.5031, 0.5512, 0.8878], ["O", 0.7603, 0.8006, 0.4956], ["O", 0.4143, 0.6542, 0.7178], ["Sc", 0.2978, 0.3016, 0.6775], ["O", 0.9279, 0.982, 0.8669], ["O", 0.2281, 0.1935, 0.8771], ["O", 0.5691, 0.9772, 0.4853], ["Sc", 0.3919, 0.1634, 0.8426], ["Sc", 0.2358, 0.7866, 0.7594], ["Sc", 0.811, 0.7119, 0.5482], ["Sc", 0.7471, 0.9881, 0.5014], ["Sc", 0.1676, 0.1575, 0.7677], ["Sc", 0.9212, 0.9537, 0.789], ["O", 0.1796, 0.9612, 0.8962], ["O", 0.9538, 0.1292, 0.6283], ["Sc", 0.0563, 0.9169, 0.521], ["O", 0.705, 0.3704, 0.7917], ["O", 0.8469, 0.4629, 0.6746], ["O", 0.2456, 0.2698, 0.5696], ["O", 0.7455, 0.7973, 0.5966], ["O", 0.8643, 0.3754, 0.4789], ["Sc", 0.66, 0.2114, 0.7709], ["O", 0.4584, 0.5116, 0.5699], ["O", 0.0207, 0.8015, 0.9438], ["Sc", 0.0822, 0.0711, 0.8612], ["O", 0.5985, 0.6376, 0.4634], ["O", 0.6014, 0.1148, 0.6187], ["O", 0.0674, 0.838, 0.7766], ["O", 0.8504, 0.971, 0.7333], ["Sc", 0.5599, 0.586, 0.5261], ["O", 0.1271, 0.0403, 0.5597], ["O", 0.594, 0.8382, 0.6744], ["Sc", 0.8936, 0.8491, 0.9052], ["O", 0.5301, 0.118, 0.8008], ["O", 0.7234, 0.1736, 0.4976], ["O", 0.7311, 0.555, 0.5388], ["O", 0.8526, 0.5936, 0.7741], ["Sc", 0.0908, 0.6558, 0.5416], ["O", 0.7833, 0.928, 0.9474], ["O", 0.1011, 0.5678, 0.645], ["O", 0.7442, 0.2698, 0.8916], ["O", 0.0753, 0.0957, 0.7155], ["O", 0.7616, 0.5039, 0.9469], ["Sc", 0.2725, 0.5723, 0.6867], ["O", 0.5933, 0.0925, 0.7198], ["O", 0.4305, 0.9281, 0.6233], ["Sc", 0.6391, 0.9571, 0.8199], ["O", 0.4635, 0.7369, 0.5456], ["Sc", 0.6674, 0.1899, 0.5597], ["O", 0.1712, 0.3141, 0.7979], ["O", 0.3661, 0.8799, 0.4634], ["O", 0.5976, 0.6469, 0.8193], ["Sc", 0.2576, 0.9385, 0.5965], ["O", 0.3107, 0.2724, 0.4886], ["Sc", 0.1302, 0.6007, 0.8635], ["Sc", 0.2783, 0.0786, 0.9252], ["Sc", 0.2731, 0.4586, 0.7918], ["O", 0.6741, 0.0377, 0.8788], ["O", 0.3731, 0.739, 0.798], ["Sc", 0.1619, 0.4317, 0.6076], ["O", 0.1373, 0.922, 0.6458], ["O", 0.7799, 0.847, 0.8091], ["O", 0.4358, 0.0888, 0.8962], ["Sc", 0.6159, 0.2127, 0.6743], ["Sc", 0.1219, 0.332, 0.8597], ["O", 0.5308, 0.8533, 0.8618], ["Sc", 0.6307, 0.9331, 0.618], ["Sc", 0.9268, 0.5857, 0.6408], ["O", 0.9502, 0.7579, 0.6506], ["O", 0.3188, 0.704, 0.6438], ["O", 0.495, 0.3074, 0.8615], ["O", 0.2858, 0.4508, 0.9484], ["Sc", 0.1299, 0.7503, 0.6498], ["O", 0.9965, 0.5486, 0.503], ["O", 0.4716, 0.4634, 0.4913], ["O", 0.7447, 0.7546, 0.8921], ["O", 0.301, 0.0706, 0.798], ["Sc", 0.2452, 0.1439, 0.5242], ["Sc", 0.8884, 0.8855, 0.6151], ["Sc", 0.2027, 0.8128, 0.9315], ["O", 0.9326, 0.5916, 0.5781], ["O", 0.6088, 0.339, 0.7202], ["Sc", 0.4479, 0.8931, 0.5186], ["Sc", 0.6254, 0.8887, 0.9126], ["Sc", 0.4915, 0.4683, 0.7309], ["O", 0.629, 0.5798, 0.7349], ["O", 0.2587, 0.458, 0.8574], ["Sc", 0.5287, 0.7109, 0.7655], ["O", 0.0216, 0.4656, 0.8817], ["O", 0.0006, 0.3562, 0.5884], ["Sc", 0.0069, 0.6746, 0.7838], ["Sc", 0.4275, 0.0423, 0.7534], ["O", 0.7701, 0.0976, 0.8028], ["O", 0.2999, 0.9342, 0.965], ["O", 0.2635, 0.1055, 0.6316], ["O", 0.3248, 0.9098, 0.7197], ["Sc", 0.9093, 0.0823, 0.6875], ["Sc", 0.4284, 0.1491, 0.6052], ["Sc", 0.7805, 0.6733, 0.8297], ["O", 0.7465, 0.5188, 0.8666], ["O", 0.216, 0.5401, 0.5589], ["O", 0.3099, 0.1557, 0.7214], ["O", 0.7996, 0.2185, 0.6843], ["Sc", 0.214, 0.0317, 0.6867], ["O", 0.2632, 0.7103, 0.886], ["O", 0.4526, 0.2555, 0.654], ["O", 0.5644, 0.8904, 0.7629], ["O", 0.9817, 0.2221, 0.8731], ["O", 0.1487, 0.137, 0.9746], ["O", 0.4972, 0.2438, 0.557], ["O", 0.9323, 0.9874, 0.4857], ["O", 0.1633, 0.7013, 0.7121], ["Sc", 0.8752, 0.4418, 0.5442], ["Sc", 0.3944, 0.4168, 0.905], ["O", 0.1473, 0.7768, 0.4944], ["Sc", 0.7625, 0.4748, 0.7364], ["Sc", 0.109, 0.1818, 0.6062], ["Sc", 0.8603, 0.4024, 0.9031], ["O", 0.1591, 0.598, 0.7987], ["Sc", 0.5952, 0.455, 0.8326], ["Sc", 0.5866, 0.1944, 0.9074], ["Sc", 0.3464, 0.6418, 0.5842], ["Sc", 0.4327, 0.709, 0.8551], ["O", 0.3099, 0.4558, 0.6422], ["O", 0.307, 0.4295, 0.7257], ["O", 0.4527, 0.4652, 0.7908], ["O", 0.921, 0.345, 0.9677], ["O", 0.9605, 0.8205, 0.5573], ["O", 0.6273, 0.1187, 0.9692], ["Sc", 0.4244, 0.8136, 0.675], ["O", 0.1441, 0.1115, 0.4682], ["Sc", 0.8231, 0.1353, 0.8614]]}, "structure_after_r2scan": {"lattice_angstrom": [[11.336, 0.0, 0.0], [0.0, 11.336, 0.0], [0.0, 0.0, 32.196]], "sites_fractional": [["Ga", 0.0114, 0.0383, 0.4386], ["Ga", 0.2331, 0.23, 0.4396], ["Ga", 0.965, 0.4737, 0.4495], ["Ga", 0.2435, 0.7885, 0.4485], ["Ga", 0.4743, 0.9643, 0.4314], ["Ga", 0.7609, 0.2618, 0.4531], ["Ga", 0.5026, 0.5146, 0.4376], ["Ga", 0.7156, 0.7298, 0.443], ["As", 0.1141, 0.3744, 0.4016], ["As", 0.3719, 0.1226, 0.3952], ["As", 0.1167, 0.885, 0.3972], ["As", 0.3551, 0.632, 0.4011], ["As", 0.6241, 0.3694, 0.4014], ["As", 0.8655, 0.1397, 0.3978], ["As", 0.6224, 0.8623, 0.3914], ["As", 0.8692, 0.621, 0.4024], ["Ga", 0.9987, 0.2527, 0.3527], ["Ga", 0.2473, 0.9984, 0.3515], ["Ga", 0.996, 0.7467, 0.3552], ["Ga", 0.2443, 0.4991, 0.355], ["Ga", 0.5018, 0.2502, 0.3535], ["Ga", 0.7492, 1.0, 0.3529], ["Ga", 0.4893, 0.7397, 0.3518], ["Ga", 0.748, 0.4969, 0.3551], ["As", 0.125, 0.125, 0.3081], ["As", 0.375, 0.375, 0.3081], ["As", 0.125, 0.625, 0.3081], ["As", 0.375, 0.875, 0.3081], ["As", 0.625, 0.125, 0.3081], ["As", 0.875, 0.375, 0.3081], ["As", 0.625, 0.625, 0.3081], ["As", 0.875, 0.875, 0.3081], ["Ga", 0.0, 0.0, 0.2641], ["Ga", 0.25, 0.25, 0.2641], ["Ga", 0.0, 0.5, 0.2641], ["Ga", 0.25, 0.75, 0.2641], ["Ga", 0.5, 0.0, 0.2641], ["Ga", 0.75, 0.25, 0.2641], ["Ga", 0.5, 0.5, 0.2641], ["Ga", 0.75, 0.75, 0.2641], ["As", 0.125, 0.375, 0.2201], ["As", 0.375, 0.125, 0.2201], ["As", 0.125, 0.875, 0.2201], ["As", 0.375, 0.625, 0.2201], ["As", 0.625, 0.375, 0.2201], ["As", 0.875, 0.125, 0.2201], ["As", 0.625, 0.875, 0.2201], ["As", 0.875, 0.625, 0.2201], ["Ga", 0.0, 0.25, 0.1761], ["Ga", 0.25, 0.0, 0.1761], ["Ga", 0.0, 0.75, 0.1761], ["Ga", 0.25, 0.5, 0.1761], ["Ga", 0.5, 0.25, 0.1761], ["Ga", 0.75, 0.0, 0.1761], ["Ga", 0.5, 0.75, 0.1761], ["Ga", 0.75, 0.5, 0.1761], ["As", 0.125, 0.125, 0.132], ["As", 0.375, 0.375, 0.132], ["As", 0.125, 0.625, 0.132], ["As", 0.375, 0.875, 0.132], ["As", 0.625, 0.125, 0.132], ["As", 0.875, 0.375, 0.132], ["As", 0.625, 0.625, 0.132], ["As", 0.875, 0.875, 0.132], ["Ga", 0.9942, 0.0015, 0.0883], ["Ga", 0.2525, 0.254, 0.0868], ["Ga", 0.0039, 0.4979, 0.0869], ["Ga", 0.2545, 0.7481, 0.0874], ["Ga", 0.4986, 0.0016, 0.0879], ["Ga", 0.7555, 0.2448, 0.0865], ["Ga", 0.5083, 0.4959, 0.086], ["Ga", 0.754, 0.7465, 0.0857], ["As", 0.1333, 0.3815, 0.0412], ["As", 0.3802, 0.1311, 0.0425], ["As", 0.1172, 0.8724, 0.0472], ["As", 0.3812, 0.621, 0.0407], ["As", 0.6405, 0.3702, 0.0399], ["As", 0.8818, 0.1235, 0.0388], ["As", 0.631, 0.8845, 0.0427], ["As", 0.8838, 0.6171, 0.0381], ["Ga", 0.0266, 0.2419, 0.9961], ["Ga", 0.225, 0.0165, 0.0085], ["Ga", 0.0305, 0.7307, 0.9976], ["Ga", 0.2382, 0.5218, 0.9933], ["Ga", 0.5247, 0.2359, 0.996], ["Ga", 0.7349, 0.0214, 0.9938], ["Ga", 0.5122, 0.7509, 0.0024], ["Ga", 0.8104, 0.4448, 0.9963], ["O", 0.969, 0.6784, 0.8395], ["Sc", 0.6845, 0.9296, 0.7147], ["O", 0.1378, 0.2851, 0.6495], ["Sc", 0.3768, 0.3806, 0.5361], ["O", 0.3606, 0.0194, 0.549], ["O", 0.7797, 0.9658, 0.6558], ["O", 0.0427, 0.0672, 0.8012], ["O", 0.6384, 0.9839, 0.5518], ["O", 0.5575, 0.7408, 0.9487], ["O", 0.4843, 0.3004, 0.9454], ["Sc", 0.8628, 0.2991, 0.6309], ["O", 0.7648, 0.3106, 0.5788], ["Sc", 0.6557, 0.6043, 0.9131], ["O", 0.1921, 0.7609, 0.5792], ["O", 0.1673, 0.6623, 0.9772], ["O", 0.4982, 0.547, 0.8871], ["O", 0.7524, 0.8007, 0.4934], ["O", 0.41, 0.6483, 0.7168], ["Sc", 0.2953, 0.2908, 0.6774], ["O", 0.921, 0.9768, 0.867], ["O", 0.2232, 0.1865, 0.8763], ["O", 0.5723, 0.9845, 0.4758], ["Sc", 0.388, 0.1557, 0.8425], ["Sc", 0.2324, 0.7711, 0.7583], ["Sc", 0.8068, 0.7216, 0.5476], ["Sc", 0.7357, 0.9859, 0.4985], ["Sc", 0.1633, 0.1476, 0.7665], ["Sc", 0.9192, 0.9417, 0.7882], ["O", 0.173, 0.956, 0.8967], ["O", 0.9466, 0.1338, 0.6265], ["Sc", 0.0473, 0.9138, 0.5196], ["O", 0.6991, 0.3632, 0.7909], ["O", 0.8408, 0.4562, 0.6721], ["O", 0.2165, 0.263, 0.5677], ["O", 0.7405, 0.7982, 0.5974], ["O", 0.857, 0.374, 0.4769], ["Sc", 0.655, 0.2036, 0.7706], ["O", 0.462, 0.5114, 0.5685], ["O", 0.0153, 0.7998, 0.9446], ["Sc", 0.0764, 0.0635, 0.8608], ["O", 0.5978, 0.6318, 0.4608], ["O", 0.608, 0.1124, 0.6173], ["O", 0.0624, 0.8258, 0.7735], ["O", 0.8486, 0.9686, 0.7331], ["Sc", 0.5577, 0.5883, 0.524], ["O", 0.1303, 0.0284, 0.5579], ["O", 0.5919, 0.8342, 0.6745], ["Sc", 0.8845, 0.8528, 0.9086], ["O", 0.525, 0.11, 0.8005], ["O", 0.7218, 0.1699, 0.4985], ["O", 0.7299, 0.5606, 0.5374], ["O", 0.8465, 0.5844, 0.7714], ["Sc", 0.0975, 0.6391, 0.538], ["O", 0.7736, 0.9289, 0.9487], ["O", 0.1101, 0.5577, 0.6426], ["O", 0.7394, 0.2657, 0.8913], ["O", 0.0718, 0.0885, 0.7132], ["O", 0.7592, 0.5022, 0.9463], ["Sc", 0.2712, 0.5628, 0.6839], ["O", 0.59, 0.0852, 0.7199], ["O", 0.4304, 0.9215, 0.6219], ["Sc", 0.6355, 0.9503, 0.8196], ["O", 0.4631, 0.7392, 0.5437], ["Sc", 0.6501, 0.1906, 0.5578], ["O", 0.1661, 0.3051, 0.7964], ["O", 0.3689, 0.8806, 0.4663], ["O", 0.5961, 0.6395, 0.8186], ["Sc", 0.2564, 0.9255, 0.5937], ["O", 0.3052, 0.2717, 0.4883], ["Sc", 0.1252, 0.5942, 0.8602], ["Sc", 0.2727, 0.0749, 0.9252], ["Sc", 0.2699, 0.4495, 0.7903], ["O", 0.6687, 0.0326, 0.8785], ["O", 0.3707, 0.7309, 0.7974], ["Sc", 0.1635, 0.4165, 0.6063], ["O", 0.1244, 0.9143, 0.6428], ["O", 0.7755, 0.8393, 0.8078], ["O", 0.4312, 0.0831, 0.8965], ["Sc", 0.6111, 0.2053, 0.6746], ["Sc", 0.1168, 0.3245, 0.8583], ["O", 0.5263, 0.8465, 0.8613], ["Sc", 0.6267, 0.9259, 0.6178], ["Sc", 0.9353, 0.5588, 0.6337], ["O", 0.9492, 0.7324, 0.6486], ["O", 0.3206, 0.6966, 0.6418], ["O", 0.4894, 0.3011, 0.861], ["O", 0.278, 0.4484, 0.9468], ["Sc", 0.1264, 0.7388, 0.648], ["O", 0.0075, 0.5283, 0.5006], ["O", 0.4635, 0.4651, 0.4903], ["O", 0.7424, 0.753, 0.892], ["O", 0.2975, 0.0633, 0.7974], ["Sc", 0.2431, 0.1385, 0.523], ["Sc", 0.8904, 0.8702, 0.6193], ["Sc", 0.1979, 0.8076, 0.9312], ["O", 0.9365, 0.6093, 0.5704], ["O", 0.6032, 0.3335, 0.7191], ["Sc", 0.4785, 0.9079, 0.5224], ["Sc", 0.6186, 0.8844, 0.9122], ["Sc", 0.4873, 0.4627, 0.73], ["O", 0.6238, 0.5736, 0.7335], ["O", 0.2536, 0.4515, 0.8556], ["Sc", 0.5265, 0.7031, 0.7656], ["O", 0.0175, 0.4592, 0.8801], ["O", 0.9759, 0.3997, 0.5962], ["Sc", 0.0036, 0.6605, 0.7784], ["Sc", 0.423, 0.0325, 0.7531], ["O", 0.764, 0.0904, 0.8024], ["O", 0.2952, 0.9298, 0.9649], ["O", 0.2634, 0.0879, 0.6307], ["O", 0.3205, 0.8985, 0.7188], ["Sc", 0.9037, 0.0808, 0.6865], ["Sc", 0.4297, 0.1298, 0.6054], ["Sc", 0.782, 0.6655, 0.8283], ["O", 0.7433, 0.5142, 0.8661], ["O", 0.2265, 0.5244, 0.5558], ["O", 0.3045, 0.1427, 0.7205], ["O", 0.7934, 0.2152, 0.6845], ["Sc", 0.2092, 0.0167, 0.6862], ["O", 0.2555, 0.705, 0.8844], ["O", 0.4472, 0.2373, 0.6541], ["O", 0.5605, 0.8836, 0.7626], ["O", 0.9771, 0.2149, 0.8713], ["O", 0.1449, 0.134, 0.9746], ["O", 0.481, 0.2422, 0.5581], ["O", 0.9244, 0.9859, 0.4838], ["O", 0.161, 0.6903, 0.7098], ["Sc", 0.869, 0.4493, 0.5417], ["Sc", 0.3881, 0.4128, 0.9038], ["O", 0.1393, 0.7709, 0.4936], ["Sc", 0.7573, 0.4676, 0.7335], ["Sc", 0.1115, 0.1578, 0.6071], ["Sc", 0.8556, 0.3991, 0.9025], ["O", 0.1595, 0.5915, 0.7948], ["Sc", 0.5915, 0.4489, 0.8317], ["Sc", 0.5813, 0.191, 0.9076], ["Sc", 0.349, 0.6398, 0.5818], ["Sc", 0.4266, 0.7025, 0.8547], ["O", 0.3114, 0.4415, 0.6409], ["O", 0.3039, 0.4214, 0.7245], ["O", 0.4493, 0.4593, 0.79], ["O", 0.9173, 0.3424, 0.9678], ["O", 0.9412, 0.8449, 0.5585], ["O", 0.6209, 0.1198, 0.9699], ["Sc", 0.4237, 0.8026, 0.6754], ["O", 0.14, 0.1097, 0.4673], ["Sc", 0.8171, 0.1302, 0.8607]]}, "definitions": "The barrier for holes is the channel's valence edge less the insulator's, and that for electrons is the insulator's conduction edge less the channel's. By our own rule, the glass's valence edge passes over one filled level for every 20 anions, which in oxides usually puts it 0.2 to 0.7 eV under the highest, and with nitrogen can put it further. Its conduction edge passes over up to as many empty levels that are spread over fewer than ten atoms.", "run_times": ["r²SCAN and HSE06 on the channel's crystal in our DFT code (8 atoms): 46 s on 16 vCPUs (Intel Xeon).", "melt, quench and vibrations of the glass with PET-MAD, 6 runs (105 atoms): 959 to 2,937 s each on 4 vCPUs (AMD EPYC, Intel Xeon).", "r²SCAN relaxation of the glass in our DFT code, 6 runs (105 atoms): 75 to 466 s each on 16 vCPUs (AMD EPYC, Intel Xeon).", "levels of the glass in our DFT code, once with HSE06 and twice with dielectric-dependent PBE0, 6 runs (105 atoms): 253 to 497 s each on 16 vCPUs (AMD EPYC).", "melt and quench of the insulator on the channel with PET-MAD, 10 runs (235 atoms): 1,271 to 2,011 s each on 16 vCPUs (AMD EPYC).", "r²SCAN relaxation of the stack in our DFT code, 10 runs (235 atoms): 211 to 607 s each on 16 vCPUs (AMD EPYC, Intel Xeon)."]}